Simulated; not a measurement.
{"formula": "Ba4MgRe2O12", "space_group": "R3m", "property": "relaxed structure and formation energy", "method": {"name": "r²SCAN", "program": "dft", "known_error": "On oxides and halides in our tests, it missed measured formation enthalpies by 0.07 eV per atom and volumes by 1% on average. Its competing phases and elements may have used any of our builds. Put on one zero, their energies agreed within 0.13 meV per atom in nine of ten, but about one magnetic run in fifty ended in another state."}, "notes": ["A learned potential took the relaxation's first steps, and DFT finished it. No distortion of lower symmetry was looked for, except any that an order of spins or orbitals brings, so the crystal may be unstable against one.", "The values with spin–orbit coupling rest on a further run, with no atom moved. All the others leave it out.", "The hull is built from a list of measured and predicted phases of these elements, in the same method. Most of those were relaxed by a learned potential and then loosely by DFT, which in a few left the potential's cell as it was.", "In our tests the cohesive energies of 22 transition metals missed by 0.4 eV per atom on average, and a compound carries its elements' errors in proportion.", "A label such as Ba1 counts that element's sites, in the structure's order.", "The formation energy is relative to bcc Ba, hcp Mg, hcp Re and O₂ molecules.", "Our list of phases has no other structure of this formula, so none was compared.", "The gap in r²SCAN is typically 20 to 30% too narrow, by our tests."], "values": {"formation_energy_eV_per_atom": -2.644, "energy_above_hull_meV_per_atom": 0, "cohesive_energy_eV_per_atom": 5.75, "band_gap_eV": 2.44, "gap_is_direct": false, "least_direct_gap_eV": 2.58, "density_g_per_cm3": 6.95, "volume_Å3_per_atom": 14.31, "magnetic_order": "none", "formation_energy_with_spin_orbit_eV_per_atom": -2.637, "band_gap_with_spin_orbit_eV": 2.39, "least_direct_gap_with_spin_orbit_eV": 2.51, "dimensions_of_bonding": 3, "is_polar": true, "nearest_neighbours_Å": {"Re–O": 1.81, "Mg–O": 2.03, "Ba–O": 2.8}, "neighbours": {"Ba1 and Ba4": "12 O at 2.82 to 3.10 Å [BaO₁₂ cuboctahedron]", "Ba2": "12 O (3 at 2.85, 3 at 2.88 and 6 at 2.90 Å) [BaO₁₂ anticuboctahedron]", "Ba3": "12 O (3 at 2.80, 6 at 2.89 and 3 at 3.04 Å) [BaO₁₂ anticuboctahedron]", "Mg": "6 O (3 at 2.03 and 3 at 2.13 Å) [MgO₆ octahedron, angles 75 to 98°]", "Re1 and Re2": "6 O at 1.81 to 1.95 Å [ReO₆ octahedron, angles 83 to 97°]", "O1 and O2": "1 Re at 1.81 to 1.82 Å and 4 Ba at 2.82 to 3.04 Å", "O3 and O4": "1 Re at 1.95 Å, 1 Mg at 2.03 to 2.13 Å and 4 Ba at 2.80 to 3.10 Å"}, "shortest_distances_of_other_pairs_Å": {"Mg–Re": 2.77, "Ba–Mg": 3.44, "Ba–Re": 3.45}, "lowest_mixture_of_other_formulas": [{"formula": "Ba5Re3O16", "space_group": "P6_3cm", "share_of_atoms": 0.459, "formation_energy_eV_per_atom": -2.474, "structure_is_from": "the Materials Project"}, {"formula": "Ba16Re6O37", "space_group": "C2/m", "share_of_atoms": 0.282, "formation_energy_eV_per_atom": -2.635, "structure_is_from": "the Materials Project"}, {"formula": "Ba2MgReO6", "space_group": "Fm-3m", "share_of_atoms": 0.191, "formation_energy_eV_per_atom": -2.71, "structure_is_from": "the Materials Project"}, {"formula": "MgO", "space_group": "Fm-3m", "share_of_atoms": 0.067, "formation_energy_eV_per_atom": -2.973, "structure_is_from": "the Materials Project"}], "energy_above_that_mixture_meV_per_atom": -46}, "structure": {"cell": {"a": 5.776, "c": 28.231}, "sites": [["Ba", "3a", 0, 0, 0], ["Ba", "3a", 0, 0, 0.1587], ["Ba", "3a", 0, 0, 0.413], ["Ba", "3a", 0, 0, 0.5718], ["Mg", "3a", 0, 0, 0.8751], ["Re", "3a", 0, 0, 0.2849], ["Re", "3a", 0, 0, 0.7771], ["O", "9b", 0.1523, 0.8477, 0.3196], ["O", "9b", 0.1571, 0.8429, 0.7448], ["O", "9b", 0.1773, 0.8227, 0.91], ["O", "9b", 0.1835, 0.8165, 0.488]], "relaxed_in": "r²SCAN", "before_relaxation": {"source": "a guess, made by putting other elements into another crystal's structure, and relaxing or resizing it with learned potentials", "space_group": "R3m", "cell": {"a": 5.766, "c": 28.267}, "sites": [["Ba", "3a", 0, 0, 0], ["Ba", "3a", 0, 0, 0.1585], ["Ba", "3a", 0, 0, 0.4124], ["Ba", "3a", 0, 0, 0.5724], ["Mg", "3a", 0, 0, 0.8746], ["Re", "3a", 0, 0, 0.2848], ["Re", "3a", 0, 0, 0.7772], ["O", "9b", 0.1525, 0.8475, 0.3196], ["O", "9b", 0.1575, 0.8425, 0.7447], ["O", "9b", 0.1771, 0.8229, 0.9099], ["O", "9b", 0.1833, 0.8167, 0.4879]]}}, "notes_on_the_results": {"notes": ["Through its 12 O, each Ba shares faces with 7 Ba, 0 to 3 Mg and 3 to 4 Re, and corners with 9 Ba, 0 to 3 Mg and 0 to 3 Re. Through its 6 O, Mg shares faces with 7 Ba and 1 Re, and corners with 3 Ba and 3 Re. Through its 6 O, Re1 shares faces with 8 Ba, and corners with 3 Mg. Through its 6 O, Re2 shares faces with 6 Ba and 1 Mg, and corners with 6 Ba.", "The relaxed crystal is itself among the listed phases, one built by analogy with a form of Ba₄NiRe₂O₁₂.", "No moments survive from a start with parallel spins.", "The band gap is indirect, from Γ to the zone-boundary point k = (0, 0.5, 1). The least direct gap lies at Γ. Here k is in the reciprocal axes of the conventional cell."]}, "run_times": {"relaxation_and_ground_state": ["The learned potential PET-MAD, first guess at the structure, which DFT may not use (19 atoms): 10 s on 4 vCPUs (AMD EPYC).", "r²SCAN single point, 3 runs (19 atoms): from 9 s (25 k-points) to 25 s (196 k-points) on 4 vCPUs (AMD EPYC), summing to 54 s.", "r²SCAN relaxation (19 atoms, 32 k-points, 6 steps): 22 s on 4 vCPUs (AMD EPYC).", "r²SCAN single point with band energies, 2 runs (19 atoms, 32 k-points): 14 s (bands at 20 k-points) and 31 s (bands at 40 k-points) on 4 vCPUs (AMD EPYC).", "r²SCAN+SOC single point with band energies (19 atoms, 25 k-points, bands at 8 k-points): 13 s on 16 vCPUs (AMD EPYC).", "Together these used 12 vCPU-minutes."]}}